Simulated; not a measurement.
{"formula": "Cu3(SeO3)2Br2", "space_group": "C2/m", "property": "magnetic ground state among collinear orders", "method": {"name": "r²SCAN+U+rVV10 (U = 3 eV on Cu)", "program": "dft", "known_error": "It can choose the wrong order, or give one to a crystal that really has none, and on three antiferromagnets of divalent Cu in our tests, r²SCAN with a U made the strongest coupling 1.3 to 1.9 times the measured one. Its competing phases and elements may have used any of our builds. Put on one zero, their energies agreed within 0.13 meV per atom in nine of ten, but about one magnetic run in fifty ended in another state."}, "notes": ["The moments are spins alone, and a site's is that within a sphere whose radius is about 0.4 of its atom's shortest bond.", "A label such as Cu1 counts that element's sites, in the structure's order.", "In our tests on ten oxides and oxychlorides of divalent Cu, the gap in r²SCAN with a U missed measured ones by 0.4 eV on average, and was from 1.0 too narrow to 0.4 too wide."], "caution": "Some of these results are doubtful; see the notes after them.", "values": {"magnetic_order": "antiferromagnetic", "kind_of_order_is_decided_in_this_method": true, "net_moment_μB_per_formula_unit": 0.0, "site_moments_μB": {"Cu1": [0.65, -0.65], "Cu2": [0.66, -0.66], "Br": [0.06, -0.06], "O1": [0.04, -0.04]}, "list_of_orders": [{"order": "the ground state's order (spins opposed in none of the Cu2–Cu2 pairs at 3.30 Å, 2/3 of the Cu1–Cu2 pairs at 3.51 Å and none of the Cu2–Cu2 pairs at 5.18 Å)", "energy_meV_per_magnetic_atom": -61}, {"order": "spins opposed in none of the Cu2–Cu2 pairs at 3.30 Å, 2/3 of the Cu1–Cu2 pairs at 3.51 Å and all of the Cu2–Cu2 pairs at 5.18 Å", "energy_meV_per_magnetic_atom": -60}, {"order": "spins opposed in none of the Cu2–Cu2 pairs at 3.30 Å, all of the Cu1–Cu2 pairs at 3.51 Å and all of the Cu2–Cu2 pairs at 5.18 Å", "energy_meV_per_magnetic_atom": -60}, {"order": "spins opposed in all of the Cu2–Cu2 pairs at 3.30 Å, 2/3 of the Cu1–Cu2 pairs at 3.51 Å and none of the Cu2–Cu2 pairs at 5.18 Å", "energy_meV_per_magnetic_atom": -41}, {"order": "parallel spins", "energy_meV_per_magnetic_atom": 0}]}, "structure": {"cell": {"a": 9.034, "b": 6.192, "c": 7.944, "beta": 109.66}, "sites": [["Cu", "2a", 0, 0, 0], ["Cu", "4i", 0.409, 0, 0.1501], ["Se", "4i", 0.1634, 0, 0.7507], ["Br", "4i", 0.2847, 0, 0.3706], ["O", "4i", 0.3545, 0, 0.8727], ["O", "8j", 0.0876, 0.1912, 0.8636]], "relaxed_in": "r²SCAN+U+rVV10 (U = 3 eV on Cu)", "starting_structure": "a calculated one, made by putting other elements into a structure from the Materials Project or the Crystallography Open Database and relaxing it with the learned potential PET-OMat"}, "ground_state": {"method": "r²SCAN+U+rVV10", "program": "dft", "energy_above_hull_meV_per_atom": 8}, "notes_on_the_results": {"notes": ["By their coarse meshes of k-points, the list's energies can be several meV off.", "Spins are parallel out to 3.48 Å, and opposed in all of the Cu1–Cu2 pairs at 3.51 Å and in all of the Cu2–Cu2 pairs at 4.35 Å. The spins form alternating (010) layers, 3.1 Å apart.", "This is the lowest state found from 19 collinear starts. The list's distances and energies, per Cu, are from rougher runs with fewer k-points, on the structure relaxed from parallel spins. With the two compared states relaxed and with the full k-points, this state lies 64 meV per Cu below parallel spins. The list leaves out further states, from −59 up.", "The electrons with a U may settle in several states, and this is the lowest that a search found in this cell."]}}